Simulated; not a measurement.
{"property": "adsorption energy beyond DFT", "adsorbate": "SiMe3Cl", "adsorbate_name": "chlorotrimethylsilane", "adsorbate_formula": "C3H9ClSi", "surface": "α-quartz SiO₂(0001) with 9.7 geminal silanols per nm²", "series": ["Adsorption of trimethylsilyl compounds, Me3SiX, on α-quartz SiO₂(0001) with 9.7 geminal silanols per nm², changing the group X", "Adsorption of the methylchlorosilanes on α-quartz SiO₂(0001) with 9.7 geminal silanols per nm², changing the number of Cl", "Adsorption of SiMe3Cl on hydroxylated SiO₂, changing its form and face", "Adsorption of SiMe3Cl on α-quartz SiO₂(0001), changing how the surface is ended"], "definition": "The energy of the slab with one adsorbate, less those of the relaxed clean slab and the free adsorbate, so that a negative one means binding. It has no zero-point, thermal or spin–orbit term.", "slab": "The slab was cut from the bulk crystal, with five planes of Si. Its lowest layers are held at the bulk's places, and their cut bonds are capped with OH. Its top was annealed with the learned potential PET-MAD-S 1.6, and r²SCAN+rVV10 then chose among several forms. Its cell has 35 Si, 84 O and 28 H, and one adsorbate on one side, which is 0.70 per nm².", "structures": "A value beyond DFT is from single points on r²SCAN+rVV10's lattice and structures, and not at its own minimum. The structure with the adsorbate is the lowest found in which it stays whole, from poses that learned potentials proposed. No atom of it is within bonding distance of the surface, and it has no ordinary hydrogen bond.", "methods": {"RPA": "Exact exchange and the RPA's correlation on PBEsol's orbitals, with PAW, cutoffs of 570 eV for the orbitals and 200 eV for the response, and the DFT code's own corrections for that cutoff and for the mesh. It takes the whole slab, without spin, in a cell 26 Å high, with the Γ point, and the free adsorbate in a box. rSE adds renormalised single excitations.", "CCSD(T)-corrected": "The slab's value in RPA+rSE, plus CCSD(T)'s less RPA+rSE's on the slab's atoms that lie round the adsorbate, which are cut alike from the clean slab. With H on their 12 cut bonds they make a cluster of 4 separate pieces, H8O7Si3, 2 × H4O2Si and H4OSi. CCSD(T) is MP2, extrapolated from triple- and quadruple-zeta sets with half of the counterpoise correction, plus its difference from MP2 in the smaller set, with frozen cores, frozen natural orbitals and a tolerance of 1 meV. The sets are correlation-consistent, with diffuse functions on Cl and O. The cluster's RPA is extrapolated like its MP2, and its functionals take the larger set.", "the functionals": "Plane-wave PAW DFT, with a dipole correction and Gaussian smearing of 0.01 eV, extrapolated to none. r²SCAN+rVV10 relaxed the slabs at a cutoff of 570 eV with the Γ point. rev-vdW-DF2, RPBE-D3, HSE06-D3 and ωB97M-V are self-consistent single points on those structures, at 510 eV (570 for ωB97M-V). D3 is the dftd3 library's, with zero damping for RPBE and Becke–Johnson damping for HSE06. The free adsorbate is in a box, at Γ, relaxed from a conformer that the learned potential OrbMol chose. The DFT code's cutoffs are the middle of a smooth edge, and its single points have its search for lower electronic states. The slab's runs have no spin, and that with the adsorbate was tested for a magnetic state."}, "known_errors": {"beyond DFT": "This sort of face and adsorbate is unchecked against measurements. Against 14 measured energies of small molecules on hydroxylated silica, CCSD(T)-corrected erred by 0.43 eV (79%) on average, nearly all by binding too strongly, which missed our marks; r²SCAN+rVV10 erred by 0.51 eV (95%) in the same cases. All but one set a powder against the best site of one patch of glass, which is a hollow or a strained Si. In tests of convergence alone, a finer mesh or a higher response cutoff moved the RPA by 0.01 eV (1%) on average. A larger cluster moved the corrected value by 0.01 eV (1%). It also keeps the difference between RPA+rSE in plane waves and in Gaussians, which was 0.02 eV (2%) on average and 0.09 eV at most.", "the functionals": "Against 14 measured energies of small molecules on hydroxylated silica, r²SCAN+rVV10 failed our check. It missed them by 0.51 eV on average (95% of their mean), mostly binding too strongly, and changes between like cases by 0.30 eV (326%). The other methods' errors in the energies were 83% in rev-vdW-DF2, 78% in RPBE-D3, 101% in HSE06-D3 and 93% in ωB97M-V. All but one of those cases set a powder against the best site of a small patch of glass, which has deep hollows and strained Si. They leave out additions across a Si–O bond, by a rule made after the first results. On quartz, the one crystal, r²SCAN+rVV10's error was 5%. None of those adsorbates had Cl or Si. In 76 adsorptions of molecules on silicon and, less often, its oxide and nitride, mostly weak ones, the mean differences from our values corrected to CCSD(T) were 8% (0.05 eV) for r²SCAN+rVV10, 10% for rev-vdW-DF2, 12% for ωB97M-V, 15% for RPBE-D3 and 17% for HSE06-D3. In 70 random cases, two searches that were at least as thorough as this one differed by over 0.05 eV in five (by up to 1.2 eV, or about 50%), and in a sixth only one of them found a minimum with the molecule whole. So a lower structure is missed in a few per cent or more. In 25 cases, 1.3 to 2 times the area moved the energy by 0.02 eV on average (1%), and 0.19 at most. In 27 cases on nine crystalline faces, a slab half as thick again moved it by 0.01 eV on average (1%) and 0.08 at most, but on rutile TiO₂(110) the thickness moved it by up to 0.3 eV (12%)."}, "adsorption_energy_eV": {"CCSD(T)-corrected": -0.31, "RPA+rSE": -0.34, "RPA": -0.25, "r²SCAN+rVV10": -0.4, "rev-vdW-DF2": -0.32, "RPBE-D3": -0.33, "HSE06-D3": -0.4, "ωB97M-V": -0.42}, "agreement": "All the methods agree on the sign.", "by_how_much_each_binds_more_than_that_CCSD(T)_value_percent": {"RPA+rSE": 10, "RPA": -19, "r²SCAN+rVV10": 29, "rev-vdW-DF2": 3, "RPBE-D3": 6, "HSE06-D3": 29, "ωB97M-V": 35}, "parts_of_RPA+rSE_eV": {"without_correlation": 0.36, "RPA_correlation": -0.61, "single_excitations": -0.09}, "the_cluster": {"adsorption_energy_on_it_alone_eV": {"r²SCAN+rVV10": -0.21, "ωB97M-V": -0.21, "Hartree–Fock": 0.3, "MP2": -0.17, "RPA": -0.1, "RPA+rSE": -0.19, "CCSD(T)": -0.16}, "the_slab's_CCSD(T)_value_with_r²SCAN+rVV10_in_place_of_RPA+rSE_eV": -0.35, "whole_counterpoise_correction_of_extrapolated_MP2_eV": 0.01, "largest_T1_diagnostic": 0.012, "structure": {"about": "In Å, with z along the outward normal. The cluster's last 12 H are its caps.", "adsorbate": ["Si 0.00 0.00 0.00", "C 0.46 0.64 1.69", "H 0.19 -0.09 2.45", "H 1.53 0.83 1.75", "H -0.07 1.57 1.91", "C 0.96 -1.53 -0.42", "H 0.81 -2.29 0.36", "H 0.63 -1.96 -1.37", "H 2.03 -1.33 -0.49", "C -1.83 -0.27 -0.16", "H -2.17 -1.00 0.58", "H -2.38 0.66 0.00", "H -2.09 -0.64 -1.15", "Cl 0.54 1.51 -1.35"], "cluster": ["Si 0.45 1.96 -6.09", "O 1.52 3.05 -5.57", "O -2.17 -0.12 -5.61", "O -0.01 1.12 -4.79", "O 0.91 -3.64 -4.77", "Si -1.27 0.24 -4.30", "Si -2.16 5.00 -4.29", "Si 3.36 -1.37 -4.29", "Si 2.44 3.42 -4.29", "Si -0.33 -4.55 -4.30", "O -2.22 1.14 -3.32", "O 2.47 -0.45 -3.27", "O 1.52 4.32 -3.28", "O -1.27 -3.66 -3.29", "H -3.17 0.95 -3.36", "H 1.52 -0.60 -3.25", "H 0.57 4.10 -3.25", "H -2.22 -3.87 -3.31", "O -1.42 3.76 -3.57", "O 4.10 -2.62 -3.58", "O 3.21 2.18 -3.58", "O -0.57 -1.03 -3.57", "H -1.83 2.89 -3.37", "H 3.69 -3.49 -3.40", "H 2.79 1.33 -3.34", "H -0.98 -1.91 -3.44", "H 1.10 1.10 -7.11", "H -0.74 2.59 -6.70", "H -2.80 -0.78 -5.90", "H 1.18 -3.15 -5.55", "H -3.00 4.68 -5.47", "H -1.02 5.84 -4.74", "H -3.00 5.82 -3.38", "H 2.51 -1.69 -5.47", "H 4.51 -0.55 -4.75", "H 3.58 4.25 -4.74", "H -1.16 -4.88 -5.49", "H 0.34 -5.70 -3.64"]}}, "run_times": ["r²SCAN+rVV10 and ωB97M-V on capped clusters or the free adsorbate, in a quadruple-zeta basis, in the DFT code (52 atoms): 11 s on one H200.", "r²SCAN+rVV10 and ωB97M-V on capped clusters or the free adsorbate, in a quadruple-zeta basis, in the DFT code (14 atoms): 4 s on 16 vCPUs (AMD EPYC).", "MP2 on capped clusters or the adsorbate, in triple- and quadruple-zeta bases, in the DFT code (52 atoms): 181 s on one H100.", "MP2 on capped clusters or the adsorbate, in triple- and quadruple-zeta bases, in the DFT code (14 atoms): 9 s on 16 vCPUs (AMD EPYC).", "the RPA on PBEsol's orbitals, for capped clusters or the adsorbate, in triple- and quadruple-zeta bases, in the DFT code (52 atoms): 187 s on one H100.", "the RPA on PBEsol's orbitals, for capped clusters or the adsorbate, in triple- and quadruple-zeta bases, in the DFT code (14 atoms): 10 s on 16 vCPUs (AMD EPYC).", "CCSD(T) on capped clusters or the free adsorbate, in a triple-zeta basis, in the DFT code (52 atoms): 41 s on one H100.", "CCSD(T) on capped clusters or the free adsorbate, in a triple-zeta basis, in the DFT code (14 atoms): 19 s on 16 vCPUs (AMD EPYC).", "the RPA on PBEsol's orbitals, in the DFT code, 2 runs (147 to 161 atoms): 85 to 96 s each on one H200.", "the RPA on PBEsol's orbitals, for the free adsorbate, in the DFT code (14 atoms): 30 s on one H200."]}